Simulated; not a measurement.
{"series": "Selective deposition: a layer of benzaldehyde on each surface", "what_changes": "the surface", "about": "These values are gathered from the members' own records, and the series may have further members that aren't given here. A pair of members is compared in the methods that have both. The methods disagree on it if two put it in opposite orders, each by more than any stated margin, and it's otherwise too close to tell if one is within that margin. Signs are counted likewise. A percentage is null where the mean size is within the margin. Agreement between methods doesn't show that they're right.", "quantities": [{"quantity": "the energy of adding the first molecule, in eV", "methods_and_checks": [{"for": ["amorphous HfO₂ with 6.7 OH per nm²", "amorphous SiO₂ with 4.1 OH per nm²", "amorphous Si₃N₄ with 4.3 NH₂ and 4.3 NH per nm²"], "about": "Plane-wave PAW DFT on slabs in the DFT code, with no zero-point terms. Learned potentials proposed the packings, r²SCAN+rVV10 relaxed them, and any other method is a single point on those. Each energy is that of its own equation, and the full layer is by our own criterion. A lower packing may exist. This method's transition states missed our check against measurements: r²SCAN+rVV10 put 18 of 19, mostly of small molecules on silicon and metals, lower against the gas than experiments do, and was off by 0.38 eV on average (76% of their mean size, or 3.7 decades in a rate at 250 °C), and rev-vdW-DF2 by 0.30 eV (59%). A second check judged r²SCAN+rVV10's mean errors by pass marks that we fixed beforehand. Its measurements are mostly of small molecules, and its desorptions mostly of weakly bound ones, near 200 K. The 55 free-energy barriers to desorption from metals were 22% off, mostly too high, which passes, but is no better than guessing one value for all (rev-vdW-DF2 was 30% off, mostly too low, and misses). Without Au and Ag r²SCAN+rVV10's error is 32%, which would miss. The 31 on bare oxides and graphite were 18% off, which passes (rev-vdW-DF2 was 29% off, and misses). The 20 prefactors of desorption were 1.5 decades off, mostly too high, which only just passes, but is no better than guessing one value for all. The 16 free-energy barriers to a first reaction on metals were 26% off, mostly too low, which misses (rev-vdW-DF2 was 26% off, mostly too low, and misses). The 14 free-energy barriers to a layer's decomposition on metals were 51% off, mostly too high, which misses, and is no better than guessing one value for all (rev-vdW-DF2 was 50% off, and misses). The worst was four times too high, in a perfect layer that left its fragments no free site, and 3 more layers gave no value. The 10 chances that a precursor reacts at a collision were 4.2 decades off, too high in 8, which misses, and is no better than guessing one value for all (rev-vdW-DF2 was 4.0 decades off, too high in 8, and misses). About half of those references are our estimates from the dose that saturates a face, whereas the calculation is for its best site. The 12 chances that H₂ or CH₄ reacts at a collision with a metal were 1.6 decades off, too high in 12, which passes (rev-vdW-DF2 was 1.0 decades off, too high in 10, and passes). The 43 full layers' densities were 27% off, which misses. On metals the outcome was right for 42 of 43 molecules that react on heating, and 18 of 27 that leave whole, which misses. Another 5 of its slowest cases hadn't ended. No rate was checked for a precursor of Mo, Ru or Hf, on a native oxide, or for any precursor on a layer. These are calculated steps on ideal slabs, and no forecast of whether or where a film grows, even where the methods agree. A rule that we built on such steps called 22 of 50 published cases of selective deposition rightly (44%), where always saying “no selectivity” gets 25."}, {"for": ["bare Cu(111)", "bare Mo(110)", "bare Ru(0001)", "bare TiN(100)", "bare W(110)"], "about": "Plane-wave PAW DFT on slabs in the DFT code, with no zero-point terms. Learned potentials proposed the packings, r²SCAN+rVV10 relaxed them, and any other method is a single point on those. Each energy is that of its own equation, and the full layer is by our own criterion. A lower packing may exist. This method's transition states missed our check against measurements: r²SCAN+rVV10 put 18 of 19, mostly of small molecules on silicon and metals, lower against the gas than experiments do, and was off by 0.38 eV on average (76% of their mean size, or 3.7 decades in a rate at 250 °C), and rev-vdW-DF2 by 0.30 eV (59%). A second check judged r²SCAN+rVV10's mean errors by pass marks that we fixed beforehand. Its measurements are mostly of small molecules, and its desorptions mostly of weakly bound ones, near 200 K. The 55 free-energy barriers to desorption from metals were 22% off, mostly too high, which passes, but is no better than guessing one value for all (rev-vdW-DF2 was 30% off, mostly too low, and misses). Without Au and Ag r²SCAN+rVV10's error is 32%, which would miss. The 31 on bare oxides and graphite were 18% off, which passes (rev-vdW-DF2 was 29% off, and misses). The 20 prefactors of desorption were 1.5 decades off, mostly too high, which only just passes, but is no better than guessing one value for all. The 16 free-energy barriers to a first reaction on metals were 26% off, mostly too low, which misses (rev-vdW-DF2 was 26% off, mostly too low, and misses). The 14 free-energy barriers to a layer's decomposition on metals were 51% off, mostly too high, which misses, and is no better than guessing one value for all (rev-vdW-DF2 was 50% off, and misses). The worst was four times too high, in a perfect layer that left its fragments no free site, and 3 more layers gave no value. The 10 chances that a precursor reacts at a collision were 4.2 decades off, too high in 8, which misses, and is no better than guessing one value for all (rev-vdW-DF2 was 4.0 decades off, too high in 8, and misses). About half of those references are our estimates from the dose that saturates a face, whereas the calculation is for its best site. The 12 chances that H₂ or CH₄ reacts at a collision with a metal were 1.6 decades off, too high in 12, which passes (rev-vdW-DF2 was 1.0 decades off, too high in 10, and passes). The 43 full layers' densities were 27% off, which misses. On metals the outcome was right for 42 of 43 molecules that react on heating, and 18 of 27 that leave whole, which misses. Another 5 of its slowest cases hadn't ended. No rate was checked for a precursor of Mo, Ru or Hf, on a native oxide, or for any precursor on a layer. The agreement is also counted without RPBE, for lack of a dispersion term. These are calculated steps on ideal slabs, and no forecast of whether or where a film grows, even where the methods agree. A rule that we built on such steps called 22 of 50 published cases of selective deposition rightly (44%), where always saying “no selectivity” gets 25."}], "members": [{"member": "amorphous HfO₂ with 6.7 OH per nm²", "note": "benzaldehyde → benzaldehyde*, up to 0.8 per nm². Its own record lists a doubt.", "r²SCAN+rVV10": -1.38, "rev-vdW-DF2": -1.12, "optB88-vdW": -1.38, "HSE06-D3(BJ)": -1.44, "ωB97M-V": -1.45}, {"member": "amorphous SiO₂ with 4.1 OH per nm²", "note": "benzaldehyde + H* → C₇H₇O*, up to 3.4 per nm². Its own record lists a doubt.", "r²SCAN+rVV10": -0.96, "rev-vdW-DF2": -0.82, "optB88-vdW": -1.01, "HSE06-D3(BJ)": -1.09, "ωB97M-V": -1.03}, {"member": "amorphous Si₃N₄ with 4.3 NH₂ and 4.3 NH per nm²", "note": "benzaldehyde + H* → C₇H₇O*, up to 4.3 per nm². Its own record lists a doubt.", "r²SCAN+rVV10": -1.0, "rev-vdW-DF2": -0.89, "optB88-vdW": -0.98, "HSE06-D3(BJ)": -1.19, "ωB97M-V": -1.1}, {"member": "bare Cu(111)", "note": "benzaldehyde → C₇H₅O* + ½ H₂ (scission of one of its C–H bonds), up to 4.7 per nm². Its own record lists a doubt.", "r²SCAN+rVV10": -0.23, "rev-vdW-DF2": 0.1, "optB88-vdW": 0.03, "RPBE": 1.42}, {"member": "bare Mo(110)", "note": "benzaldehyde → C₇H₅O* + ½ H₂ (scission of one of its C–H bonds), up to 2.0 per nm².", "r²SCAN+rVV10": -4.05, "rev-vdW-DF2": -3.75, "optB88-vdW": -3.48, "RPBE": -1.67}, {"member": "bare Ru(0001)", "note": "benzaldehyde → C₇H₅O* + ½ H₂ (scission of one of its C–H bonds), up to 2.5 per nm².", "r²SCAN+rVV10": -3.29, "rev-vdW-DF2": -2.87, "optB88-vdW": -2.58, "RPBE": -0.72}, {"member": "bare W(110)", "note": "benzaldehyde → C₇H₅O* + ½ H₂ (scission of one of its C–H bonds), up to 2.0 per nm².", "r²SCAN+rVV10": -4.11, "rev-vdW-DF2": -3.63, "optB88-vdW": -3.33, "RPBE": -1.61}]}, {"quantity": "the mean energy of adding a molecule, up to the full layer, in eV", "methods_and_checks": [{"for": ["amorphous HfO₂ with 6.7 OH per nm²", "amorphous SiO₂ with 4.1 OH per nm²", "amorphous Si₃N₄ with 4.3 NH₂ and 4.3 NH per nm²"], "about": "Plane-wave PAW DFT on slabs in the DFT code, with no zero-point terms. Learned potentials proposed the packings, r²SCAN+rVV10 relaxed them, and any other method is a single point on those. Each energy is that of its own equation, and the full layer is by our own criterion. A lower packing may exist. This method's transition states missed our check against measurements: r²SCAN+rVV10 put 18 of 19, mostly of small molecules on silicon and metals, lower against the gas than experiments do, and was off by 0.38 eV on average (76% of their mean size, or 3.7 decades in a rate at 250 °C), and rev-vdW-DF2 by 0.30 eV (59%). A second check judged r²SCAN+rVV10's mean errors by pass marks that we fixed beforehand. Its measurements are mostly of small molecules, and its desorptions mostly of weakly bound ones, near 200 K. The 55 free-energy barriers to desorption from metals were 22% off, mostly too high, which passes, but is no better than guessing one value for all (rev-vdW-DF2 was 30% off, mostly too low, and misses). Without Au and Ag r²SCAN+rVV10's error is 32%, which would miss. The 31 on bare oxides and graphite were 18% off, which passes (rev-vdW-DF2 was 29% off, and misses). The 20 prefactors of desorption were 1.5 decades off, mostly too high, which only just passes, but is no better than guessing one value for all. The 16 free-energy barriers to a first reaction on metals were 26% off, mostly too low, which misses (rev-vdW-DF2 was 26% off, mostly too low, and misses). The 14 free-energy barriers to a layer's decomposition on metals were 51% off, mostly too high, which misses, and is no better than guessing one value for all (rev-vdW-DF2 was 50% off, and misses). The worst was four times too high, in a perfect layer that left its fragments no free site, and 3 more layers gave no value. The 10 chances that a precursor reacts at a collision were 4.2 decades off, too high in 8, which misses, and is no better than guessing one value for all (rev-vdW-DF2 was 4.0 decades off, too high in 8, and misses). About half of those references are our estimates from the dose that saturates a face, whereas the calculation is for its best site. The 12 chances that H₂ or CH₄ reacts at a collision with a metal were 1.6 decades off, too high in 12, which passes (rev-vdW-DF2 was 1.0 decades off, too high in 10, and passes). The 43 full layers' densities were 27% off, which misses. On metals the outcome was right for 42 of 43 molecules that react on heating, and 18 of 27 that leave whole, which misses. Another 5 of its slowest cases hadn't ended. No rate was checked for a precursor of Mo, Ru or Hf, on a native oxide, or for any precursor on a layer. These are calculated steps on ideal slabs, and no forecast of whether or where a film grows, even where the methods agree. A rule that we built on such steps called 22 of 50 published cases of selective deposition rightly (44%), where always saying “no selectivity” gets 25."}, {"for": ["bare Cu(111)", "bare Mo(110)", "bare Ru(0001)", "bare TiN(100)", "bare W(110)"], "about": "Plane-wave PAW DFT on slabs in the DFT code, with no zero-point terms. Learned potentials proposed the packings, r²SCAN+rVV10 relaxed them, and any other method is a single point on those. Each energy is that of its own equation, and the full layer is by our own criterion. A lower packing may exist. This method's transition states missed our check against measurements: r²SCAN+rVV10 put 18 of 19, mostly of small molecules on silicon and metals, lower against the gas than experiments do, and was off by 0.38 eV on average (76% of their mean size, or 3.7 decades in a rate at 250 °C), and rev-vdW-DF2 by 0.30 eV (59%). A second check judged r²SCAN+rVV10's mean errors by pass marks that we fixed beforehand. Its measurements are mostly of small molecules, and its desorptions mostly of weakly bound ones, near 200 K. The 55 free-energy barriers to desorption from metals were 22% off, mostly too high, which passes, but is no better than guessing one value for all (rev-vdW-DF2 was 30% off, mostly too low, and misses). Without Au and Ag r²SCAN+rVV10's error is 32%, which would miss. The 31 on bare oxides and graphite were 18% off, which passes (rev-vdW-DF2 was 29% off, and misses). The 20 prefactors of desorption were 1.5 decades off, mostly too high, which only just passes, but is no better than guessing one value for all. The 16 free-energy barriers to a first reaction on metals were 26% off, mostly too low, which misses (rev-vdW-DF2 was 26% off, mostly too low, and misses). The 14 free-energy barriers to a layer's decomposition on metals were 51% off, mostly too high, which misses, and is no better than guessing one value for all (rev-vdW-DF2 was 50% off, and misses). The worst was four times too high, in a perfect layer that left its fragments no free site, and 3 more layers gave no value. The 10 chances that a precursor reacts at a collision were 4.2 decades off, too high in 8, which misses, and is no better than guessing one value for all (rev-vdW-DF2 was 4.0 decades off, too high in 8, and misses). About half of those references are our estimates from the dose that saturates a face, whereas the calculation is for its best site. The 12 chances that H₂ or CH₄ reacts at a collision with a metal were 1.6 decades off, too high in 12, which passes (rev-vdW-DF2 was 1.0 decades off, too high in 10, and passes). The 43 full layers' densities were 27% off, which misses. On metals the outcome was right for 42 of 43 molecules that react on heating, and 18 of 27 that leave whole, which misses. Another 5 of its slowest cases hadn't ended. No rate was checked for a precursor of Mo, Ru or Hf, on a native oxide, or for any precursor on a layer. The agreement is also counted without RPBE, for lack of a dispersion term. These are calculated steps on ideal slabs, and no forecast of whether or where a film grows, even where the methods agree. A rule that we built on such steps called 22 of 50 published cases of selective deposition rightly (44%), where always saying “no selectivity” gets 25."}], "members": [{"member": "amorphous HfO₂ with 6.7 OH per nm²", "note": "benzaldehyde → benzaldehyde*, up to 0.8 per nm². Its own record lists a doubt.", "r²SCAN+rVV10": -1.38, "rev-vdW-DF2": -1.12, "optB88-vdW": -1.38, "HSE06-D3(BJ)": -1.44, "ωB97M-V": -1.45}, {"member": "amorphous SiO₂ with 4.1 OH per nm²", "note": "benzaldehyde + H* → C₇H₇O*, up to 3.4 per nm². Its own record lists a doubt.", "r²SCAN+rVV10": -0.63, "rev-vdW-DF2": -0.49, "optB88-vdW": -0.66, "HSE06-D3(BJ)": -0.68, "ωB97M-V": -0.72}, {"member": "amorphous Si₃N₄ with 4.3 NH₂ and 4.3 NH per nm²", "note": "benzaldehyde + H* → C₇H₇O*, up to 4.3 per nm². Its own record lists a doubt.", "r²SCAN+rVV10": -0.89, "rev-vdW-DF2": -0.76, "optB88-vdW": -0.91, "HSE06-D3(BJ)": -1.0, "ωB97M-V": -1.03}, {"member": "bare Cu(111)", "note": "benzaldehyde → C₇H₅O* + ½ H₂ (scission of one of its C–H bonds), up to 4.7 per nm². Its own record lists a doubt.", "r²SCAN+rVV10": -0.37, "rev-vdW-DF2": -0.08, "optB88-vdW": -0.25, "RPBE": 1.44}, {"member": "bare Mo(110)", "note": "benzaldehyde → C₇H₅O* + ½ H₂ (scission of one of its C–H bonds), up to 2.0 per nm².", "r²SCAN+rVV10": -3.91, "rev-vdW-DF2": -3.56, "optB88-vdW": -3.32, "RPBE": -1.37}, {"member": "bare Ru(0001)", "note": "benzaldehyde → C₇H₅O* + ½ H₂ (scission of one of its C–H bonds), up to 2.5 per nm².", "r²SCAN+rVV10": -2.81, "rev-vdW-DF2": -2.43, "optB88-vdW": -2.23, "RPBE": -0.3}, {"member": "bare W(110)", "note": "benzaldehyde → C₇H₅O* + ½ H₂ (scission of one of its C–H bonds), up to 2.0 per nm².", "r²SCAN+rVV10": -3.93, "rev-vdW-DF2": -3.5, "optB88-vdW": -3.24, "RPBE": -1.33}]}]}